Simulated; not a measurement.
{"property": "XPS core-level shifts at a defect", "host": "hexagonal La₂O₃", "formula": "La2O3", "space_group": "P-3m1", "defect": "Sr on a site of La next to an interstitial H", "symbol": "Sr_La–H_i(0)", "charge": 0, "series": ["Core-level shifts of Sr in hexagonal La₂O₃", "Core-level shifts of the host's atoms around a guest on a site of La next to an interstitial H in hexagonal La₂O₃"], "method": "Every value is calculated by DFT, and not measured, in the plane-wave PAW program VASP 6.6.1. The cell has 120 sites, on a lattice from r²SCAN in our DFT code, with one mean-value k-point, a cutoff of 410 eV and the PAW files H, La, O and Sr_sv. The start is the lowest state of this charge in an earlier search of many sites, shapes and spins, in r²SCAN and HSE06. Its relaxation is in the meta-GGA r²SCAN, as a closed shell. That state's bonds, charges and core levels are used to choose at most three atoms, within 5.5 Å of the defect. On that structure, r²SCAN, the screened hybrid HSE06 and the GGA PBEsol give each one's binding energy as the difference of two total energies (ΔSCF), without and with a whole core hole. Its electron leaves the cell, the valence electrons relax, and the atoms and the other core electrons are held. The hole has no spin, and there is no spin–orbit coupling. Such an energy holds a constant of the PAW file, so only its shift is given, from a reference in the same supercell. Our own code aligns each cell with the perfect one by its far atoms' core levels, and takes out the potential of a charged defect's images, as Kumagai and Oba's point charges (Phys. Rev. B 89, 195205) in the crystal's calculated static permittivity. Bader charges are from critic2, with the smooth valence density summed in the whole density's basins, so they can differ from all-electron ones. The warm-ups start from neutral atoms' density, which in a charged cell draws a harmless warning from VASP's mixer (BRMIX).", "definitions": "A positive shift is to a higher binding energy. It's that between two peaks of one sample, with one Fermi level, in the limit of few defects. A defect that moves the Fermi level also moves all the peaks together, which isn't counted. A charged defect's own potential is counted, with no screening by free carriers or by a nearby defect of the other sign. The initial-state part is from the Kohn–Sham core level in the ground state, and the screening part is the rest, which is negative where the electrons screen the hole better than at the reference. The final state is the one that an SCF with a closed shell reached, and there are no satellites, widths or intensities. Few atoms lie beside a dilute defect, so a shift doesn't show that its peak could be seen. A small v is a vacancy.", "lab_check": "This method missed its lab check, whose mark was a mean miss of 25%. On 36 shifts of a host's atom with one or two known bonds changed, r²SCAN's mean miss was 0.63 eV, or 56% of the measured shifts' mean size (59% in HSE06 and 52% in PBEsol). Of the 34 that were measured at 0.3 eV or more, it gave 33 the right sign and 1 almost no shift, but it gave the smaller shift of Si–H in silicon the wrong sign. All are lines of O, C, Si, Ge or As, so no metal's line was checked, and none was measured at a lone defect in a bulk crystal. They are of the same bond at a surface, at an interface or in a film, where its strain, screening and charge differ. Our shift was too large in 13 of the 14 where our defect was charged (mostly O–H), and too small in 15 of the 22 where it was neutral. On 6 shifts between two forms of a guest, mostly in heavily doped or implanted samples, r²SCAN's mean miss was 2.55 eV (89%), with every sign right. Most of that miss is from two shifts in SiO₂ between forms of opposite charge, which it made about 2.5 times too large.", "known_error": "In our tests in r²SCAN, a cell about twice as large moved 35 shifts at 16 charged defects by a mean 0.02 eV (1.5% of their mean size) and at most 0.08, and 12 shifts at 6 neutral ones by a mean 0.04 eV (6%) and at most 0.15, at a deep defect in silicon. A cutoff of 600 eV with harder PAW files for the light elements moved 20 shifts by a mean 0.01 eV (0.7%). Like atoms' core levels in the perfect cells differ by up to 0.04 eV, and mostly by under 0.01, so a shift of under 0.1 eV means little. Searching 61 defects again, with three times the random moves, found a lower state at 7 of their 183 stable charges (4%).", "notes": ["H has no core level."], "lines": [{"line": "Sr 3d", "atom": "Sr2", "which": "the defect's own Sr", "neighbours_in_r²SCAN": "7 O at 2.35 to 2.97 Å and 1 H at 2.36 Å", "Bader_charge_in_r²SCAN_e": 1.55, "against": "the line of Sr_La(-1) in the same crystal", "shift_eV": {"r²SCAN": 0.11, "HSE06": 0.12, "PBEsol": 0.1}, "agreement_between_methods": "The three methods don't settle the sign, as at least one is within 0.1 eV of zero. They span 0.02 eV, or 18% of their mean size.", "parts_in_r²SCAN_eV": {"initial_state": 0.14, "screening": -0.03}, "alignment_and_images_included_in_r²SCAN_eV": 0.14, "reference_sites_in_r²SCAN": [{"neighbours": "7 O at 2.44 to 2.85 Å", "Bader_charge_e": 1.57}]}, {"line": "O 1s", "atom": "O3", "which": "an O that is bonded to H, and is on or near a site of its own, 1.0 Å from the nearest part of the defect", "neighbours_in_r²SCAN": "1 H at 0.98 Å, 5 La at 2.72 to 2.95 Å and 1 Sr at 2.97 Å", "Bader_charge_in_r²SCAN_e": -1.4, "against": "the line of O on the same kind of site in the perfect crystal", "shift_eV": {"r²SCAN": 2.83, "HSE06": 2.86, "PBEsol": 2.55}, "shift_from_the_mean_line_of_all_its_sites_eV": {"r²SCAN": 2.57, "HSE06": 2.6, "PBEsol": 2.29}, "agreement_between_methods": "The three methods agree on the sign. They span 0.31 eV, or 11% of their mean size.", "parts_in_r²SCAN_eV": {"initial_state": 1.78, "screening": 1.05}, "alignment_and_images_included_in_r²SCAN_eV": -0.07, "reference_sites_in_r²SCAN": [{"is_this_atom's": true, "share": 0.33, "neighbours": "6 La at 2.73 Å", "Bader_charge_e": -1.44, "shift_from_the_mean_eV": -0.26}, {"share": 0.67, "neighbours": "4 La at 2.37 to 2.45 Å", "Bader_charge_e": -1.36, "shift_from_the_mean_eV": 0.13}]}, {"line": "O 1s", "atom": "O6", "which": "of the O at and around the defect, the one with the largest negative initial-state shift, which is on or near a site of its own, 2.4 Å from the nearest part of the defect", "neighbours_in_r²SCAN": "3 La at 2.34 to 2.42 Å and 1 Sr at 2.44 Å", "Bader_charge_in_r²SCAN_e": -1.38, "against": "the line of O on the same kind of site in the perfect crystal", "shift_eV": {"r²SCAN": -0.14, "HSE06": -0.16, "PBEsol": -0.15}, "shift_from_the_mean_line_of_all_its_sites_eV": {"r²SCAN": -0.01, "HSE06": -0.03, "PBEsol": -0.02}, "agreement_between_methods": "The three methods agree on the sign. They span 0.02 eV, or 13% of their mean size.", "parts_in_r²SCAN_eV": {"initial_state": -0.17, "screening": 0.03}, "alignment_and_images_included_in_r²SCAN_eV": -0.07, "reference_sites_in_r²SCAN": [{"share": 0.33, "neighbours": "6 La at 2.73 Å", "Bader_charge_e": -1.44, "shift_from_the_mean_eV": -0.26}, {"is_this_atom's": true, "share": 0.67, "neighbours": "4 La at 2.37 to 2.45 Å", "Bader_charge_e": -1.36, "shift_from_the_mean_eV": 0.13}]}], "structure_in_r²SCAN": {"shape": "One H lies between the sites, with 1 O at 0.98 Å. One Sr lies on a 7-fold site of La, with 7 O at 2.35 to 2.97 Å and 1 H at 2.36 Å. Those two atoms are 2.36 Å apart.", "largest_force_eV_per_Å": 0.03, "triplet_above_the_closed_shell_at_this_structure_and_k_point_eV": 4.34, "nearest_and_most_shifted_atoms": {"columns": "atom, x, y and z (Å from the defect's middle), Bader charge (e), and initial-state shift (eV; La 3d, O 1s and Sr 3d) from its own site in the perfect crystal, or for one of the defect's own atoms from its reference", "rows": ["H1 0.800 0.762 -0.414 +0.57 –", "Sr2 -0.800 -0.762 0.414 +1.55 +0.14", "O3 1.342 0.526 -1.191 -1.40 +1.78", "O4 -0.510 1.631 0.864 -1.39 -0.03", "O5 -2.790 -1.825 1.075 -1.38 -0.15", "O6 1.345 -1.740 1.040 -1.38 -0.17", "La7 1.350 3.001 0.413 +2.05 -0.09", "O8 -0.721 -0.640 2.926 -1.38 -0.14", "O9 -0.673 -2.961 -1.189 -1.45 -0.07", "O10 -2.741 0.571 -1.204 -1.44 -0.08", "La11 -0.734 1.691 -2.672 +2.08 +0.12", "O12 3.230 1.675 1.015 -1.37 +0.03", "La13 3.303 -0.628 0.410 +2.08 +0.01", "La14 1.275 -1.801 -2.665 +2.09 +0.07", "O15 -0.671 -0.592 -3.273 -1.37 +0.04", "La16 3.284 1.710 -2.677 +2.09 +0.08", "La17 -2.580 2.763 0.342 +2.08 +0.12", "O18 1.301 5.184 1.077 -1.36 +0.11"]}, "references": {"Sr_La(-1)": "One Sr lies on a 7-fold site of La, with 7 O at 2.44 to 2.85 Å."}, "primitive_cell_Å": ["3.9352 0.0000 0.0000", "-1.9676 3.4080 0.0000", "0.0000 0.0000 6.1270"], "supercell_matrix": [[2, 4, 0], [2, -2, 0], [-1, -2, -2]], "nearest_image_Å": 13.6}, "run_times": ["r²SCAN relaxation in VASP, with core levels and a triplet's single point, 2 runs (120 to 121 atoms): 2,507 to 5,527 s each on 16 vCPUs (AMD EPYC).", "r²SCAN relaxation of the perfect cell in VASP, with core levels (120 atoms): 1,021 s on 16 vCPUs (AMD EPYC).", "r²SCAN single point in VASP, and its Bader charges in critic2, 3 runs (120 to 121 atoms): 481 to 942 s each on 16 vCPUs (AMD EPYC, Intel Xeon).", "r²SCAN single points without a core hole and with each, in VASP, from a semilocal warm-up, 3 runs (120 to 121 atoms): 1,862 to 3,329 s each on 16 vCPUs (AMD EPYC, Intel Xeon).", "HSE06 single point without a core hole, in VASP, from a semilocal warm-up, 3 runs (120 to 121 atoms): 1,615 to 1,800 s each on 16 vCPUs (AMD EPYC, Intel Xeon).", "HSE06 single point with a core hole, in VASP, from a semilocal warm-up, 6 runs (120 to 121 atoms): 1,027 to 2,911 s each on 16 vCPUs (AMD EPYC, Intel Xeon).", "PBEsol single points without a core hole and with each, in VASP, from a semilocal warm-up, 3 runs (120 to 121 atoms): 449 to 1,007 s each on 16 vCPUs (AMD EPYC).", "PBEsol single point without a core hole, in VASP, from a semilocal warm-up (120 atoms): 292 s on 16 vCPUs (AMD EPYC)."]}